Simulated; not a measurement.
{"formula": "AlBr3", "space_group": "P2_1/c", "property": "relaxed structure and ground state", "method": {"name": "r²SCAN", "program": "VASP 6.6.1", "in_general": "The crystal is relaxed with density functional theory in VASP, a plane-wave PAW code, using r²SCAN, a meta-GGA functional, with spin. DFT starts from a learned potential's guess (PET-MAD or PET-OMat) where that lies near the starting structure, and from the starting structure too where the guess goes far. A few collinear magnetic orders are tried wherever a moment survives, and the relaxation keeps the starting symmetry unless such an order lowers it. All this is at 0 K, for perfectly ordered crystals, without zero-point energy, spin–orbit coupling, a Hubbard U or long-range dispersion forces. VASP gives the energies, forces and stresses, and our own optimiser moves the atoms and the cell, with the stress corrected for the finite cutoff."}, "values": {"volume_Å3_per_atom": 35.42, "density_g_per_cm3": 3.13, "formation_energy_eV_per_atom": -1.258, "cohesive_energy_eV_per_atom": 3.15, "band_gap_eV": 4.73, "least_direct_gap_eV": 4.73, "magnetic_order": "none"}, "structure": {"cell": {"a": 7.584, "b": 7.207, "c": 10.445, "beta": 97}, "sites": [["Al", "4e", 0.1969, 0.0912, 0.0507], ["Br", "4e", 0.0802, 0.5685, 0.3548], ["Br", "4e", 0.2497, 0.1108, 0.5088], ["Br", "4e", 0.4022, 0.5831, 0.6674]], "relaxed_in": "r²SCAN", "starting_structure": "a measured one from the Crystallography Open Database", "before_relaxation": {"space_group": "P2_1/c", "cell": {"a": 7.525, "b": 7.095, "c": 10.301, "beta": 96.45}, "sites": [["Al", "4e", 0.1975, 0.0918, 0.0508], ["Br", "4e", 0.0815, 0.5686, 0.3537], ["Br", "4e", 0.2499, 0.1075, 0.5096], ["Br", "4e", 0.4007, 0.5847, 0.6676]]}}, "measured": ["Measured at 293 K: a = 7.525 Å, b = 7.095 Å, c = 10.301 Å and β = 96.45° (Acta Chemica Scandinavica, 1997; COD 1557154). The relaxed volume is 3.7% larger. In the measured cell, the relaxed fractional coordinates put every atom within 0.03 Å of its measured place."], "notes_on_the_results": {"notes": ["Relaxed AlBr₃: space group P2_1/c, 16 atoms in the primitive cell, 35.42 Å³ per atom, 3.13 g/cm³", "Neighbours: Al has 4 Br (2 at 2.24, 1 at 2.42 and 1 at 2.43 Å) [AlBr₄ tetrahedron, angles 94 to 121°]. Br1 has 2 Al at 2.42 and 2.43 Å (86° apart). Br2 has 1 Al at 2.24 Å. Br3 has 1 Al at 2.24 Å. The shortest Al–Al distance is 3.32 Å.", "The strongest bonds, judged by their lengths, form separate Al₂Br₆ groups, and the shortest contact between those is Al–Br at 4.02 Å.", "Formation energy: −1.258 eV per atom, from fcc Al (space group Fm-3m) and solid Br₂ (space group Cmce).", "Cohesive energy: 3.15 eV per atom, from free atoms. The elements' own are Al 3.60, Br 1.32. These all leave out spin–orbit coupling, which usually lowers a free atom's energy more than a bound one's, and so would probably lower the crystal's cohesive energy by up to about 0.11 eV per atom.", "Magnetism: no moments survive from a start with parallel spins.", "Band gap (r²SCAN): 4.73 eV, direct, at Γ."]}, "run_times": {"this_calculation": ["VASP, r²SCAN single point (16 atoms, 12 k-points, spin-polarised, light settings): 3.5 min on 4 vCPUs (AMD EPYC).", "The learned potential PET-OMat, finite-difference Hessian to precondition DFT's relaxation, 2 runs (16 atoms): 8 s each on 4 vCPUs (Intel Xeon).", "VASP, r²SCAN relaxation, 2 runs (16 atoms): 4.3 min (36 k-points, 3 steps) and 4.8 min (12 k-points, 4 steps) on 16 vCPUs (AMD EPYC).", "VASP, r²SCAN single point with band energies (16 atoms, 18 k-points, bands at 60 k-points): 4.0 min on 16 vCPUs (AMD EPYC).", "Together these used 3.7 vCPU-hours."]}}